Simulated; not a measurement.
{"formula": "La2Ir", "space_group": "P4_2/mnm", "property": "optical response and colour of a metal", "method": {"name": "r²SCAN", "program": "dft", "known_error": "In our tests on 21 metals, its reflectance near 633 nm missed the measured one by 4 percentage points in the median, but by 19 to 28 in copper, TiN and AuAl₂, and in an earlier test by 38 in VN."}, "notes": ["The spectrum is that of independent particles, without local fields or spin–orbit coupling. The free electrons' damping isn't calculated, but taken as 0.1 eV. The transitions between bands are smeared by 0.1 eV, and their lifetimes, which would smooth peaks and dips, are left out.", "A reflectance is a flat surface's at normal incidence, and the colour is that of its mirror reflection in daylight. They and ε are means over polarisations. The film is free-standing and has that mean ε, and the sunlight is AM1.5G. The sphere is far smaller than the wavelength, and a value for a range is a mean over photon energy. The dip is the lowest clear local minimum from 390 to 750 nm, and its place is only rough.", "r²SCAN misplaces the f levels of La, so the transitions from or to them are unreliable.", "The lowest plasmon is taken as the first energy at which ε₁ rises through zero with an ε₂ under 2, or under 5 if that zero is sharp. The strongest peak of energy loss can lie far higher. Over 8 eV ε₁ often grazes zero, so the plasmon can be many eV wide, and another zero could have counted. Its energy hasn't been tested against measurement."], "caution": "The crystal's structure or ground state is in some doubt; see the notes after the results.", "structure": {"cell": {"a": 6.85, "c": 4.32}, "sites": [["La", "4f", 0.3068, 0.3068, 0], ["Ir", "2a", 0, 0, 0]], "relaxed_in": "r²SCAN", "starting_structure": "a calculated one from the Alexandria database"}, "values": {"unscreened_plasma_energy_of_free_electrons_eV": 2.82, "least_unscreened_plasma_energy_over_polarisations_eV": 2.54, "polarisation_of_plasmon_and_onset": "across c", "lowest_plasmon_eV": 10.72, "interband_onset_eV": null, "reflectance_percent": {"450 nm": 36, "550 nm": 40, "633 nm": 61, "650 nm": 63}, "permittivity_at_633_nm": {"ε1": -7.7, "ε2": 13}, "dip_in_reflectance": {"wavelength_nm": 510, "reflectance_percent": 32}, "interband_ε2": {"0.5 eV": 25, "0.75 eV": 32, "1 eV": 28, "1.25 eV": 26, "1.5 eV": 32, "2 eV": 12, "3 eV": 13, "5 eV": 8.8}, "plasmonic_quality_−ε1/ε2_at_633_nm": 0.58, "colour_CIELAB": {"L*": 72, "a*": 17, "b*": 9, "C*": 19}, "sunlight_absorbed_by_an_opaque_piece_percent": 47, "daylight_through_a_10_nm_film_percent": 45, "width_of_hyperbolic_range_eV": 0.0, "absorption_of_a_small_sphere_in_water_um2_per_um3": {"400 to 700 nm": 19, "700 to 1350 nm": 4.5}, "mean_interband_ε2_from_800_to_2500_nm": 28}, "ground_state": {"method": "r²SCAN", "program": "dft", "energy_above_hull_meV_per_atom": 6, "magnetic_order": "none"}, "notes_on_the_results": {"notes": ["The free electrons' plasma energy is 2.82 eV (3.0 across c and 2.5 along c). The plasmon is given for light polarised across c, where the crystal conducts best. That polarisation's ε₁ first rises through zero at 0.63 eV, but with an ε₂ of 22 that is too damped to count as a plasmon. The lowest zero that is sharp, or has little loss, is the plasmon at 10.72 eV.", "Up to 8 eV, the mean ε₂ of the transitions between bands has local peaks of 35 at 0.8 eV and 14 at 3.1 eV. For light polarised across c, the ε₂ of the transitions between bands is already over 1 at 0.3 eV, the lowest energy that is looked at, so no onset is given. A clear window, in which it stays under 1 just above the plasmon, is looked for only where the plasmon lies under 5 eV.", "At 633 nm, depending on the polarisation, it reflects 63% across c and 58% along c, a contrast of 5 points.", "Between 0.5 and 5 eV, a small sphere of it in water absorbs with its most prominent peak at 2.22 eV, where its cross-section for each volume is 29 μm² per μm³ and ε is −0.24 + 5.5i for the polarisation that absorbs most. By 5 eV that cross-section has risen further, to 61. The sphere's plasmon needs ε₁ near −3.5 and a small ε₂.", "From 0.89 eV to 1.60 eV, ε₁ is negative for one polarisation and positive for another, and that is the widest of several such stretches. But to count as hyperbolic it has to be larger in size than ε₂ in both, and no such range is 0.05 eV wide. Within that stretch it comes nearest at 1.24 eV, where ε is 15 + 25i across c and −9.7 + 29i along c.", "The remaining notes are on the crystal's structure and ground state.", "The crystal's relaxation began in space group Pnnm with 6 atoms in the primitive cell, and ended within 0.03 Å of the higher symmetry of space group P4_2/mnm.", "The crystal lies 6 meV per atom above another structure of this formula, one from Alexandria in space group Pnma."]}, "run_times": {"this_property": ["r²SCAN single point with independent-particle optics (6 atoms, 300 k-points, 150-point k-mesh for the optics, 153 bands, k·p interpolation between the k-points): 1.7 min on 4 vCPUs (AMD EPYC)."]}}